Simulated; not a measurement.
{"formula": "CrSnMoO6", "space_group": "P4_2nm", "property": "band gap and magnetic moments under pressure", "method": {"name": "r²SCAN+U (U = 1 eV on Cr and 2.7 eV on Mo), from cells of slightly less and more volume with the shape and atoms relaxed, at 0 K", "program": "dft", "known_error": "In our tests of r²SCAN on nine mostly stiff crystals without moments, the gap's dE/d ln V was on average 1.0 eV from the measured one and its dE/dP 7 meV per GPa, though a soft crystal's error per GPa can be many times that, and those tests say nothing of a magnet's slopes."}, "notes": ["The slopes leave out spin–orbit coupling, which can change them.", "The remaining notes are on the crystal's structure and ground state.", "The gap in r²SCAN+U may be too narrow, but a U on Mo or W can also open a gap in a crystal that is really a metal.", "r²SCAN+U can choose the wrong magnetic order, or give one to a crystal that really has none."], "caution": "Some of these results are doubtful; see the notes after them.", "structure": {"cell": {"a": 4.62, "c": 9.352}, "sites": [["Cr", "2a", 0, 0, 0], ["Sn", "2a", 0, 0, 0.3334], ["Mo", "2a", 0, 0, 0.6665], ["O", "4c", 0.1878, 0.1878, 0.8334], ["O", "4c", 0.1976, 0.1976, 0.5047], ["O", "4c", 0.2024, 0.2024, 0.1626]], "relaxed_in": "r²SCAN+U (U = 1 eV on Cr and 2.7 eV on Mo)", "starting_structure": "a calculated one from the Alexandria database"}, "values": {"gap_slope_with_pressure_meV_per_GPa": -3.0, "gap_slope_with_log_volume_eV": 0.69, "least_direct_gap_slope_with_log_volume_eV": null, "log_moment_slope_with_log_volume": 0.29, "hydrostatic_bulk_modulus_GPa": 226}, "ground_state": {"method": "r²SCAN+U", "program": "dft", "energy_above_hull_meV_per_atom": 15, "band_gap_eV": 1.45, "band_gap_with_spin_orbit_eV": 1.44, "magnetic_order": "ferromagnetic"}, "notes_on_the_results": {"notes": ["With 2% less and more volume (steps of 0.02 in ln V), and the shape and atoms relaxed, in the same magnetic order, the pressure changes by +4.74 and −4.31 GPa, which is a bulk modulus of 226 GPa. Each 1% of volume changes a by 0.39% and c by 0.22%.", "The r²SCAN+U gap changes by −15 meV when squeezed and by +12 meV when stretched, so dE/d ln V is 0.69 eV and dE/dP is −3.0 meV per GPa.", "The least direct gap changes by −26 meV when squeezed and by +7 meV when stretched. Those make no single slope. The squeezed side alone gives a dE/d ln V of 1.29 eV and the stretched side 0.33, and neither counts as a result.", "The integral of the spin density's size, which is 0.48 μB per atom, changes by −0.55% when squeezed and by +0.60% when stretched, so d ln m/d ln V is 0.29. The net moment doesn't change.", "A slope of under 1 eV in the volume is within the method's error, so even its sign is unsure.", "The remaining notes are on the crystal's structure and ground state.", "The gap depends on the magnetic order: on the k-points of the final runs in r²SCAN+U, an order with opposed spins at +1.6 meV per Cr or Mo atom has a gap about 0.4 eV wider than the given order's."]}, "run_times": {"this_property": ["r²SCAN+U relaxation in a fixed cell, 5 runs (18 atoms, 192 k-points, spin-polarised): from 19 s (2 steps) to 41 s (4 steps) on 16 vCPUs (AMD EPYC), summing to 2.5 min.", "r²SCAN+U single point with band energies, 3 runs (18 atoms, 192 k-points, bands at 34 k-points, spin-polarised): 19 to 23 s each on 16 vCPUs (AMD EPYC), summing to 64 s.", "Together these used 58 vCPU-minutes."]}}